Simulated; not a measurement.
{"formula": "ZrSnO4", "space_group": "I4_1/a", "property": "spin–orbit splittings at the band edges", "method": {"name": "r²SCAN with spin–orbit coupling", "program": "dft", "known_error": "In our tests on 11 semiconductors with no atom heavier than tellurium, r²SCAN's split-off energies were typically 5% under the measured ones (in Carrier and Wei, arXiv:cond-mat/0403409), while its gaps are usually too narrow, and its spin splittings have had only one test against measurement (Sakano et al., arXiv:1205.3005)."}, "notes": ["The bands, and so the gap, were made self-consistent with spin–orbit coupling, with no atom moved.", "The crystal has an inversion, which with time reversal keeps every level twofold, so no band's spins are split.", "The remaining notes are on the crystal's structure and ground state.", "The gap in r²SCAN is typically 20 to 30% too narrow, by our tests."], "caution": "The crystal's structure or ground state is in some doubt; see the notes after the results.", "structure": {"origin_choice": 2, "cell": {"a": 5.088, "c": 10.625}, "sites": [["Zr", "4a", 0, 0.25, 0.125], ["Sn", "4b", 0, 0.25, 0.625], ["O", "16f", 0.2078, 0.0178, 0.2833]], "relaxed_in": "r²SCAN", "starting_structure": "a calculated one from the Open Quantum Materials Database"}, "values": {"r²SCAN_gap_without_the_coupling_eV": 3.95, "r²SCAN_gap_with_the_coupling_eV": 3.95, "valence_top_at": "Γ", "conduction_bottom_at": "Γ", "valence_spin_splitting_meV": 0, "valence_spin_splitting_coefficient_α_eV_Å": 0, "conduction_spin_splitting_meV": 0, "conduction_spin_splitting_coefficient_α_eV_Å": 0}, "ground_state": {"method": "r²SCAN", "program": "dft", "energy_above_hull_meV_per_atom": 82, "magnetic_order": "none"}, "notes_on_the_results": {"notes": ["Without the coupling, neither edge is a threefold level that lies clear of the other bands, so no split-off energy is given.", "The remaining notes are on the crystal's structure and ground state.", "Another structure of this formula, one from Alexandria in space group Cmmm, lies 41 meV per atom below the crystal."]}, "run_times": {"this_property": ["r²SCAN+SOC single point with band energies (12 atoms, 75 k-points, with a search for the band edges over many further k-points): 11 s on 16 vCPUs (AMD EPYC)."]}}